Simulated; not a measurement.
{"formula": "Ca6Mg2N", "space_group": "Fm-3m", "property": "magnetic moments under pressure", "method": {"name": "r²SCAN, from cells of slightly less and more volume with the shape and atoms relaxed, at 0 K", "program": "dft", "known_error": "In our tests of r²SCAN on three strongly magnetic metals, the net moment's fall with pressure was within 12% of the measured one in two of them, but three times too small in YFe₂, and in 29 crystals whose d ln m/d ln V was 1 or more, another meta-GGA found no magnetic order in half, and typically differed by a factor of two in the rest."}, "caution": "The crystal's structure or ground state is in some doubt; see the notes after the results.", "structure": {"cell": {"a": 10.315}, "sites": [["Ca", "24e", 0.2353, 0, 0], ["Mg", "8c", 0.25, 0.25, 0.25], ["N", "4a", 0, 0, 0]], "relaxed_in": "r²SCAN", "starting_structure": "a calculated one from the Alexandria database"}, "values": {"log_moment_slope_with_log_volume": -0.36, "hydrostatic_bulk_modulus_GPa": 28.3}, "ground_state": {"method": "r²SCAN", "program": "dft", "energy_above_hull_meV_per_atom": 0, "magnetic_order": "ferromagnetic", "kind_of_order_is_decided_in_this_method": false}, "notes_on_the_results": {"notes": ["With 2% less and more volume (steps of 0.02 in ln V), and the shape and atoms relaxed, in the same magnetic order, the pressure changes by +0.59 and −0.55 GPa, which is a bulk modulus of 28.3 GPa.", "The integral of the spin density's size, which is 0.12 μB per atom, changes by +0.78% when squeezed and by −0.66% when stretched, so d ln m/d ln V is −0.36. The net moment changes by +0.013 and −0.011 μB per formula unit.", "The remaining notes are on the crystal's structure and ground state.", "The magnetic order is undecided, since a rougher run with opposed spins, which are slight within the atomic spheres, ended near or below parallel spins and wasn't followed up. DFT often gives a metal weak moments that the real one lacks, so this one's may not be real."]}, "run_times": {"this_property": ["r²SCAN relaxation in a fixed cell, 3 runs (9 atoms, 7×7×7 k-mesh, spin-polarised): from 6 s (1 step) to 13 s (3 steps) on 16 vCPUs (AMD EPYC), summing to 31 s."]}}